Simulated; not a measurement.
{"formula": "AgAuSe", "space_group": "Cmcm", "property": "infrared spectrum", "method": {"name": "r²SCAN, from the harmonic vibrations at Γ and the Born charges", "program": "dft", "known_error": "In our tests of r²SCAN on 200 measured infrared and Raman lines of 41 crystals, half of the frequencies were within 1.6% and nine in ten within 7%, soft ones worst, but no intensity was compared with a measurement."}, "notes": ["By symmetry, the optical modes are 2Ag + 2B1g + 2B3g, seen in Raman spectra alone; 3B1u + 3B2u + 2B3u, seen in infrared spectra alone; and Au, seen in neither.", "Only a few kinds of bond are examined in naming a mode's motion, so it may also stretch others.", "The lines are at their harmonic, transverse frequencies. Stability away from Γ wasn't calculated. Intensities are areas, averaged over directions and for a mole of the formula as it's written. A relative one has the largest as 100, and is null where symmetry forbids the line. Brackets give the direction of the field that is absorbed. Only the main shares of the kinetic energy are given.", "The values leave out spin–orbit coupling.", "The remaining notes are on the crystal's structure and ground state.", "r²SCAN puts Cu's and Ag's filled d levels too high, so such a compound's gap is typically 0.6 to 1.1 eV too narrow, and can close."], "caution": "Some of these results are doubtful; see the notes after them.", "values": {"infrared_active_lines": 8, "strongest_line_cm-1": 228, "its_intensity_km_per_mol": 35.1, "total_intensity_km_per_mol": 125, "highest_polar_longitudinal_frequency_cm-1": 235, "lines": [{"frequency_cm-1": 34, "symmetry": "B1g", "relative_intensity": null, "raman_active": true, "kinetic_energy": "Se 69%, Ag 31%"}, {"frequency_cm-1": 46, "symmetry": "B3g", "relative_intensity": null, "raman_active": true, "kinetic_energy": "Ag 100%"}, {"frequency_cm-1": 51, "symmetry": "B1u (∥ c)", "relative_intensity": 0, "raman_active": false, "kinetic_energy": "Au 91%"}, {"frequency_cm-1": 56, "symmetry": "Au", "relative_intensity": null, "raman_active": false, "kinetic_energy": "Au 100%"}, {"frequency_cm-1": 57, "symmetry": "Ag", "relative_intensity": null, "raman_active": true, "kinetic_energy": "Ag 97%"}, {"frequency_cm-1": 58, "symmetry": "B1u (∥ c)", "relative_intensity": 15, "raman_active": false, "kinetic_energy": "Ag 69%, Au 18%"}, {"frequency_cm-1": 59, "symmetry": "B2u (∥ b)", "relative_intensity": 35, "raman_active": false, "kinetic_energy": "Ag 55%, Au 45%"}, {"frequency_cm-1": 63, "symmetry": "B3u (∥ a)", "relative_intensity": 1, "raman_active": false, "kinetic_energy": "Se 49%, Au 43%"}, {"frequency_cm-1": 102, "symmetry": "B2u (∥ b)", "relative_intensity": 16, "raman_active": false, "kinetic_energy": "Au 69%, Ag 16%, Se 15%"}, {"frequency_cm-1": 139, "symmetry": "B1g", "relative_intensity": null, "raman_active": true, "kinetic_energy": "Ag 69%, Se 31%"}, {"frequency_cm-1": 147, "symmetry": "B3u (∥ a)", "relative_intensity": 93, "raman_active": false, "kinetic_energy": "Ag 64%, Se 30%"}, {"frequency_cm-1": 195, "symmetry": "Ag", "relative_intensity": null, "raman_active": true, "kinetic_energy": "Se 97%", "motion": "stretches Au–Se"}, {"frequency_cm-1": 198, "symmetry": "B3g", "relative_intensity": null, "raman_active": true, "kinetic_energy": "Se 100%", "motion": "stretches Au–Se"}, {"frequency_cm-1": 227, "symmetry": "B1u (∥ c)", "relative_intensity": 94, "raman_active": false, "kinetic_energy": "Se 61%, Au 39%", "motion": "stretches Au–Se"}, {"frequency_cm-1": 228, "symmetry": "B2u (∥ b)", "relative_intensity": 100, "raman_active": false, "kinetic_energy": "Se 64%, Au 35%", "motion": "stretches Au–Se"}]}, "structure": {"cell": {"a": 4.632, "b": 8.324, "c": 7.41}, "sites": [["Ag", "4c", 0, 0.4753, 0.25], ["Au", "4a", 0, 0, 0], ["Se", "4c", 0, 0.8076, 0.25]], "relaxed_in": "r²SCAN", "starting_structure": "a calculated one from the Alexandria database"}, "ground_state": {"method": "r²SCAN", "program": "dft", "energy_above_hull_meV_per_atom": 22, "magnetic_order": "none"}, "notes_on_the_results": {"notes": ["The second strongest line, at 227 cm⁻¹, is 94% as strong as the strongest, so a small error could make them change places.", "The Born charges, as means over directions and each element's atoms, are 1.16 for Ag, 0.21 for Au and −1.37 for Se. A line's dipole needn't follow from the mean Born charges, since their principal values run from 0.62 to 1.46 for Ag, from −0.44 to 1.45 for Au and from −1.61 to −1.02 for Se.", "The remaining notes are on the crystal's structure and ground state.", "Another structure of this formula, one from Alexandria in space group C2/m, lies 15 meV per atom below the crystal."]}, "run_times": {"this_property": ["r²SCAN DFPT Γ-point phonons, permittivity and Born charges with their ground state (6 atoms, 320 k-points, 847-point k-mesh for the density and further k-points of its own for the field's response): 1.8 min on 16 vCPUs (Intel Xeon)."]}}